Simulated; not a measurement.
{"formula": "ZnSO4·H2O", "space_group": "C2/c", "property": "lattice thermal conductivity", "of": {"temperature_K": 300}, "method": {"name": "the phonons' Boltzmann equation with three-phonon, four-phonon and isotope scattering, and wave-like tunnelling between branches, on forces from r²SCAN", "program": "The DFT code, and phono3py 4.13, with our own scripts for the force constants, the four-phonon rates and the isotopes' scattering", "known_error": "In our test of r²SCAN near 300 K on 44 crystals that are bonded in three dimensions, it lay typically 13% above single crystals' measured values and 50% above polycrystals', and one in ten was off by a factor of 2. None of those was a metal or a magnet, or held hydrogen. Our first tests had four-phonon rates from the quartic constants alone. With this record's method, on r²SCAN's or r²SCAN+rVV10's forces from the DFT code, 68 crystals' conductivities near 300 K lay a median of 12% above their measured values, and missed them by a factor of 1.3 on average. Most of those have no molecular ion."}, "notes": ["The conductivity is a mean over directions, for the perfect lattice as it is at 0 K, whether or not that survives to this temperature.", "The force constants were fitted to the forces in 78 randomly displaced supercells, with Born charges found by perturbation theory with r²SCAN.", "The strongest bonds set the cubic forces' share, which says little of a loosely held atom.", "The carriers' medians are weighted by the heat that each mode carries, and that of the free path needn't be the product of the other two. These medians follow whichever modes still carry the heat, so more scattering can raise them.", "Branches are counted from the lowest at each wavevector.", "The phonons' mesh has 350 wavevectors, and a listed mode's share of the heat is that of all its equivalent wavevectors together. The modes nearest Γ also stand for the longer waves that the mesh misses, so their shares, and those of the lowest frequencies, depend on the mesh.", "Tunnelling between branches is in the conductivity, and is left out of the shares of the heat and of the medians.", "Hydrogen's zero-point motion is large, and its effect on the force constants is left out. In our test, r²SCAN gave LiH 1.5 times its measured conductivity, and NaH 3 times a pressed pellet's.", "An element's sites are numbered in the order in which the structure lists them.", "Wavevectors q are in the reciprocal axes of the conventional cell.", "The remaining notes are on the crystal's structure and ground state.", "The gap in r²SCAN is typically 20 to 30% too narrow, by our tests."], "values": {"conductivity_W_per_m_K": 3.0, "conductivity_by_axis_W_per_m_K": {"a": 3.7, "b": 3.0, "c": 2.9}, "principal_conductivities_W_per_m_K": [2.2, 3.0, 3.8], "isotopically_pure_conductivity_W_per_m_K": 3.0, "conductivity_in_100_nm_grains_W_per_m_K": 2.5, "conductivity_by_axis_within_one_100_nm_grain_W_per_m_K": {"a": 3.2, "b": 2.5, "c": 2.4}, "frequency_below_which_heat_is_carried_in_100_nm_grains_cm-1": {"50%": 72, "90%": 223}, "percent_of_heat_by_the_lowest_three_branches_in_100_nm_grains": 66, "lattice_thermal_diffusivity_mm2_per_s": 1.2, "isochoric_heat_capacity_MJ_per_m3_K": 2.41, "heat_carriers": {"median_free_path_nm": 11, "median_speed_km_per_s": 2.6, "median_lifetime_ps": 4.2, "percent_of_heat_capacity_that_carries_half_the_heat": 1.6}, "frequency_below_which_heat_is_carried_cm-1": {"50%": 63, "90%": 197}, "percent_of_heat_by_frequency_cm-1": {"0 to 50": 35, "50 to 100": 40, "100 to 150": 11, "150 to 200": 4, "200 to 250": 3, "250 to 300": 2, "300 to 350": 1, "over 350": 4}, "percent_of_heat_by_branch": {"1": 23, "2": 26, "3": 22, "4": 5, "5": 3, "6": 3, "7 to 54": 18}, "modes_that_carry_the_most_heat": [{"branch": 3, "at": "q = (0, 1/5, 0)", "equivalent_wavevectors": 2, "frequency_cm-1": 45, "speed_km_per_s": 5.0, "lifetime_ps": 19, "percent_of_heat": 4.5}, {"branch": 3, "at": "q = (0, 0, 1/5)", "equivalent_wavevectors": 2, "frequency_cm-1": 49, "speed_km_per_s": 4.8, "lifetime_ps": 13, "percent_of_heat": 3.0}, {"branch": 3, "at": "q = (1/7, 0, 0)", "equivalent_wavevectors": 2, "frequency_cm-1": 43, "speed_km_per_s": 5.8, "lifetime_ps": 10, "percent_of_heat": 2.8}, {"branch": 3, "at": "q = (1/7, 0, −1/5)", "equivalent_wavevectors": 2, "frequency_cm-1": 63, "speed_km_per_s": 6.2, "lifetime_ps": 5.5, "percent_of_heat": 2.1}, {"branch": 2, "at": "q = (1/7, 0, −1/5)", "equivalent_wavevectors": 2, "frequency_cm-1": 30, "speed_km_per_s": 3.2, "lifetime_ps": 20, "percent_of_heat": 1.9}, {"branch": 2, "at": "q = (1/7, 0, 0)", "equivalent_wavevectors": 2, "frequency_cm-1": 26, "speed_km_per_s": 3.3, "lifetime_ps": 19, "percent_of_heat": 1.7}, {"branch": 1, "at": "q = (1/7, 0, −1/5)", "equivalent_wavevectors": 2, "frequency_cm-1": 26, "speed_km_per_s": 3.6, "lifetime_ps": 12, "percent_of_heat": 1.6}, {"branch": 2, "at": "q = (0, 1/5, 0)", "equivalent_wavevectors": 2, "frequency_cm-1": 26, "speed_km_per_s": 3.0, "lifetime_ps": 18, "percent_of_heat": 1.6}], "heat_capacity_weighted_anharmonic_linewidth_percent_of_frequency": 3.2, "cubic_forces_at_classical_thermal_displacements_percent_of_harmonic": 15, "four_phonon_percent_of_heat_carrying_phonons_scattering": 11, "tunnelling_percent_of_conductivity": 13}, "structure": {"cell": {"a": 6.822, "b": 7.713, "c": 7.497, "beta": 116.1}, "sites": [["Zn", "4c", 0.25, 0.25, 0], ["H", "8f", 0.0878, 0.0415, 0.7056], ["S", "4e", 0, 0.4103, 0.25], ["O", "4e", 0, 0.8837, 0.25], ["O", "8f", 0.0179, 0.3016, 0.0968], ["O", "8f", 0.1975, 0.4771, 0.8408]], "relaxed_in": "r²SCAN", "starting_structure": "a measured one from the Crystallography Open Database"}, "ground_state": {"method": "r²SCAN", "program": "dft", "energy_above_hull_meV_per_atom": 0, "magnetic_order": "none"}, "notes_on_the_results": {"notes": ["The isotopes' scattering is by Tamura's formula, with each atom's density of modes from our own sum over 18,518 wavevectors, in place of phono3py's widths.", "The four-phonon rates are our own sum of the golden rule. Beside the quartic constants, their amplitude has the cubic ones in second order, which cancel much of the quartic term where stiff bonds swing.", "Resonances, which the three-phonon rates already count, are subtracted from the four-phonon ones, and a rate that then falls below zero is set to zero.", "The direction of the lowest principal value lies 15° from the normal to a and b.", "The conductivity would be 12% higher without four-phonon scattering, and unchanged in the relaxation-time approximation.", "Our own correction for the longest sound waves, which phono3py's mesh samples poorly, gives 13% of the conductivity.", "The grains' walls are taken to scatter every phonon. The conductivity in grains includes 0.40 W/(m K) of tunnelling, which was calculated again with the walls' scattering added to the modes' widths. The values by axis within one grain include tunnelling.", "Tunnelling isn't calculated again for the mean values without four-phonon scattering and with one isotope of each element, but is held at 0.39 W/(m K).", "By the fitted force constants, the lowest optical mode at Γ is 60 cm⁻¹, with 89% of its kinetic energy on O (64% on O2 and 20% on O3) and 10% on S; and the lowest mode of the waves that double the cell, at q = (0, 0, 1/2), is 49 cm⁻¹, with 57% of its kinetic energy on O (36% on O2 and 19% on O3), 23% on Zn and 19% on S. A mode can be low because its atoms are heavy, so these shares needn't show which atom is held most loosely.", "A separate calculation of its harmonic spectrum, by frozen waves, found no imaginary mode at its own wavevectors."]}, "run_times": {"this_property": ["Drawing of randomly displaced supercells: 2 s on 4 vCPUs (AMD EPYC).", "r²SCAN single point, 66 runs: from 6 s (90 atoms, 4 k-points) to 17 s (90 atoms, 12 k-points) on 16 vCPUs (AMD EPYC), summing to 10 min.", "r²SCAN single point, 16 runs: from 11 s (54 atoms, 4 k-points) to 21 s (54 atoms, 9 k-points) on 4 vCPUs (AMD EPYC), summing to 3.8 min.", "r²SCAN DFPT permittivity and Born charges with their ground state (18 atoms, 63 k-points, further k-points of its own for the field's response): 13 s on 16 vCPUs (AMD EPYC).", "phono3py and our own script, phonon Boltzmann transport with three-phonon scattering and randomly sampled four-phonon processes, after a fit of force constants to given forces (18 atoms, 350 three-phonon q-points): 18 min on 16 vCPUs (AMD EPYC).", "Together these used 7.8 vCPU-hours."]}}